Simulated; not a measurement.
{"formula": "RhPTe", "space_group": "P2_1/c", "property": "electric field gradients and quadrupole couplings", "method": {"name": "r²SCAN", "program": "dft", "known_error": "In our tests on 74 crystals, 83 quadrupole couplings of various elements lay typically 10% from the measured ones, and within 25% four times in five, though small ones can be far off."}, "notes": ["The gradients are for atoms at rest. Vzz is the tensor's principal value of largest size.", "Spin–orbit coupling is left out, which can move the gradients at and beside Te. In our tests it moved some heavy elements' by next to nothing, and Bi's in Bi₂Se₃ by over half."], "caution": "Some of these results are doubtful; see the notes after them.", "values": {"sites": {"Rh": {"Vzz_1e21_V_per_m2": 2.94, "asymmetry": 0.66}, "P": {"Vzz_1e21_V_per_m2": 8.46, "asymmetry": 0.09, "Vzz_axis": "towards a neighbouring Te"}, "Te": {"Vzz_1e21_V_per_m2": 23.1, "asymmetry": 0.8}}}, "structure": {"cell": {"a": 6.308, "b": 6.069, "c": 6.237, "beta": 104.4}, "sites": [["Rh", "4e", 0.2228, 0.0226, 0.2405], ["P", "4e", 0.131, 0.1261, 0.8627], ["Te", "4e", 0.3418, 0.6222, 0.1581]], "relaxed_in": "r²SCAN", "starting_structure": "a calculated one from the Alexandria database"}, "ground_state": {"method": "r²SCAN", "program": "dft", "energy_above_hull_meV_per_atom": 16, "magnetic_order": "none"}, "notes_on_the_results": {"notes": ["Among the atoms of P, Vzz lies along 2 different directions.", "By Löwdin's projections, P's p orbital along the axis of Vzz holds 0.98 electrons, and the two across it 1.24 each on average. These counts move charge from anions to cations, so they compare only between sites with like neighbours, and to about 0.03 electron. In our tests such counts followed large changes of a gradient, but not always those of about 10%.", "Where the asymmetry is near 1, Vzz's sign and axis say little.", "The remaining notes are on the crystal's structure and ground state.", "The crystal lies 16 meV per atom above another structure of this formula, one from Alexandria in space group Pbca.", "In r²SCAN, a gap as narrow as this crystal's is often half the real one, or less."]}, "run_times": {"this_property": ["r²SCAN single point with electric field gradients (12 atoms, 150 k-points): 16 s on 4 vCPUs (AMD EPYC).", "r²SCAN single point (12 atoms, 150 k-points): 23 s on 4 vCPUs (AMD EPYC).", "Together these used 2.6 vCPU-minutes."]}}